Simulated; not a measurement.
{"formula": "FeSiF6", "space_group": "P-1", "property": "orbital make-up of the electronic states", "method": {"name": "r²SCAN+U (U = 2.5 eV on Fe), with Löwdin's projections of the states", "program": "our DFT code", "known_error": "In our tests on eleven compounds of Cr to Ni, VASP's U, which acts on other orbitals than our DFT code's, gave the d states 1 to 9 points more of the valence edge, in one made the lowest empty state another band's, and moved the d states' centre up by up to 0.4 eV and the anion's p down by up to 0.6 in the five where those were compared, while another choice of orbitals often changes a share by 10 to 60% of itself."}, "notes": ["Our DFT code projects the states on free atoms' orbitals, made orthogonal by Löwdin's method, and our own script averages over energy, so counts and shares are approximate.", "A shell's centre is the mean energy of the middle 80% of its filled states, over all its element's atoms, and its marks are the means around their 10% and 90% points. Its count includes its share of the bonds, so a formally empty shell has one too.", "What a shell has below the lowest energy that is counted, as in the 2s bands of N, O and F, is left out, so its count can be short.", "Energies are from the valence-band top, and states are counted down to −12 eV. A shell may have gaps between its marks, so its centre is a mean and needn't be a level. Weight in a distant band can pull a mark far out, and the centre too.", "The U lowers the filled states of the shell that it acts on and raises the empty ones, so these figures depend on its size.", "The shares of the highest filled and the lowest empty state are means over any states that are degenerate with them. Those within 0.3 eV can differ, since a flatter band nearby can outweigh that state.", "The rest of the states lies in shells that aren't named, such as most elements' outer s, or in no orbital, as between the atoms. Most metals' empty p shells aren't projected on, so their neighbours' counts and shares take in part of that weight.", "The remaining notes are on the crystal's structure and ground state.", "In our tests on five chlorides and bromides, the gap in r²SCAN with a U was up to 1.5 eV too narrow. We have tested no fluoride, whose gap may be several eV too narrow.", "r²SCAN+U can choose the wrong magnetic order, or give one to a crystal that really has none."], "caution": "The crystal's structure or ground state is in some doubt; see the notes after the results.", "structure": {"cell": {"a": 4.847, "b": 4.92, "c": 5.199, "alpha": 62.79, "beta": 62.45, "gamma": 60.87}, "sites": [["Fe", "1a", 0, 0, 0], ["Si", "1h", 0.5, 0.5, 0.5], ["F", "2i", 0.1581, 0.3967, 0.7273], ["F", "2i", 0.275, 0.8338, 0.2796], ["F", "2i", 0.4031, 0.7213, 0.7189]], "relaxed_in": "r²SCAN+U (U = 2.5 eV on Fe)", "starting_structure": "a calculated one from the Alexandria database"}, "values": {"filled_shells": {"Fe 3d": {"electrons_per_atom": 6.1, "centre_eV": -3.25, "lower_mark_eV": -6.5, "upper_mark_eV": -0.3}, "Si 3p": {"electrons_per_atom": 0.6, "centre_eV": -7.83, "lower_mark_eV": -8.4, "upper_mark_eV": -5.6}, "F 2p": {"electrons_per_atom": 5.7, "centre_eV": -5.56, "lower_mark_eV": -8.3, "upper_mark_eV": -3.8}}, "shares_within_0.3_eV_of_the_valence_band_top_percent": {"Fe 3d": 94, "F 2p": 5}, "shares_within_0.3_eV_of_the_conduction_band_bottom_percent": {"Fe 3d": 96, "F 2p": 2, "the rest": 1}, "shares_of_the_highest_filled_state_percent": {"Fe 3d": 94, "F 2p": 5}, "shares_of_the_lowest_empty_state_percent": {"Fe 3d": 96, "F 2p": 2, "the rest": 2}}, "ground_state": {"method": "r²SCAN+U", "program": "our DFT code", "energy_above_hull_meV_per_atom": 0, "magnetic_order": "antiferromagnetic", "kind_of_order_is_decided_in_this_method": false}, "notes_on_the_results": {"notes": ["The remaining notes are on the crystal's structure and ground state.", "The magnetic order is undecided, since the lowest states are too close to rank with confidence.", "The electrons with a U may settle in several states, and this is the lowest that a search found in this cell."]}, "run_times": {"this_property": ["Our DFT code, r²SCAN+U single point with density of states (16 atoms, 108 k-points, 1,274-point k-mesh for the density of states, spin-polarised): 50 s on 16 vCPUs (AMD EPYC)."]}}